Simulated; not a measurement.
{"material": "amorphous Si₄₈Y₄₄Ta₈ oxynitride with 30% N", "family": "silicate, aluminate and oxynitride glasses", "design": {"Al": 0, "Mg": 0, "Sr": 0, "La": 0, "Y": 44, "Sc": 0, "Ta": 8, "Ti": 0, "nitrogen": 30}, "nominal_atomic_percent": {"Si": 18.59, "Y": 17.04, "Ta": 3.1, "O": 42.9, "N": 18.38}, "method": "A learned potential (a NEP fitted to r²SCAN) cooled 15 melts of about 400 atoms from 3850 K at 7 K/ps in LAMMPS. Its dynamics became unstable in 1 more. Anions were kept from pairing in the melts, and any percentage of N in the name is of the anions. The densities and neighbours are the potential's, at 300 K, over the 15 that stayed amorphous. The mean coordination counts the anions around a cation, which lie within 2.1 Å of Si, 2.6 Å of Ta and 3 Å of Y, or 0.1 Å more for nitrogen. The neighbours are counted in the same way. The rest are means over small cells, which the potential quenched faster. r²SCAN in the DFT code relaxed the atoms without spin, in a cell whose volume the potential had set, and HSE06 was run on the result. A gap lies between a cell's highest filled and lowest empty levels at Γ, so tail and defect states count. The formation energy is from the elements' crystals and O₂ and N₂ molecules, with no correction. The quench is many orders of magnitude faster than any real melt's, and the glass has no hydrogen or pores, so a deposited film may be denser or lighter. This composition may crystallise, unmix or lose nitrogen when it is really melted.", "check_against_measurements": {"summary": "This method's density was compared with 56 measurements on bulk silicate, aluminate and oxynitride glasses, of which 23 were new after the potential's last refit. It was 4% low on average and 11% low at worst, in the only glass with Ta, and a change between two glasses was off by 3.7% (root mean square). Only one glass had Ti, and every one with nitrogen also had Mg, Sr, Sc, Y or La. The number density is the same quantity over the known mean mass, so it has the same errors. No deposited film was compared, and nor was any gap, formation energy or coordination number.", "properties": {"density": {"bar": "met", "least_change_taken_as_resolved": "8%"}, "number density": {"bar": "met", "least_change_taken_as_resolved": "8%"}}}, "density_g_per_cm3": {"mean": 4.442, "standard_error": 0.012}, "atoms_per_nm3": {"mean": 75.518, "standard_error": 0.188}, "mean_coordination": {"mean": 5.273, "standard_error": 0.011}, "formation_energy_ev_per_atom": {"mean": -2.717, "standard_error": 0.012}, "r2scan_gap_ev": {"mean": 3.31, "standard_error": 0.082}, "hse06_gap_ev": {"mean": 4.212, "standard_error": 0.085}, "each_glass_density_g_per_cm3": [4.447, 4.433, 4.445, 4.39, 4.407, 4.49, 4.428, 4.418, 4.456, 4.346, 4.503, 4.492, 4.5, 4.488, 4.379], "neighbours": {"Si": {"O": {"number": 2.297, "distance_angstrom": 1.653}, "N": {"number": 1.706, "distance_angstrom": 1.72}}, "Ta": {"O": {"number": 2.769, "distance_angstrom": 2.041}, "N": {"number": 2.478, "distance_angstrom": 2.012}}, "Y": {"O": {"number": 5.061, "distance_angstrom": 2.381}, "N": {"number": 1.602, "distance_angstrom": 2.501}}}, "small_cells": {"asked": 6, "relaxed": 6, "with_hse06": 6, "whose_relaxation_ended_early": 0, "with_crystalline_order": 0}, "run_times": ["a learned potential's quench at 7 K/ps in LAMMPS, 4 melts to a run, 4 runs (398 to 400 atoms): 4,417 to 4,590 s each on 4 vCPUs (AMD EPYC).", "a learned potential's quench of 6 small cells in LAMMPS (83 atoms): 324 s on 4 vCPUs (AMD EPYC).", "r²SCAN relaxation, 6 runs (80 to 83 atoms): 30 to 75 s each on 16 vCPUs (AMD EPYC, Intel Xeon).", "r²SCAN single point, 6 runs (80 to 83 atoms): 7 to 14 s each on 16 vCPUs (AMD EPYC, Intel Xeon).", "HSE06 single point, 6 runs (80 to 83 atoms): 18 to 26 s each on 16 vCPUs (AMD EPYC)."]}